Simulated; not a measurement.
{"formula": "CaCo2Ga2", "space_group": "I4/mmm", "property": "plasma frequency and Fermi velocity", "method": {"name": "r²SCAN", "program": "The DFT code and BoltzTraP2 26.3.1", "known_error": "In our tests on 28 metals, its plasma frequencies missed the measured ones by 13% in the median and were mostly too high, most of all in the magnets Fe and FeSn, at 1.7 and 2.6 times the measured."}, "notes": ["BoltzTraP2 interpolated the bands from 556 irreducible k-points. The sums over the Fermi surface are at 300 K, without spin–orbit coupling. The plasma frequency is Drude's, unscreened. All electrons are taken to have one mean free path λ, which isn't calculated. Correlations that make electrons heavier are left out.", "These are the figures of the magnetic order that is given, and can change much with that order.", "The remaining notes are on the crystal's structure and ground state.", "r²SCAN puts the magnetic metals Cr, Fe and Co too low in energy beside many of their compounds, so one that has been made can seem unstable, most of all where that element is among its competing phases.", "r²SCAN can give a metal moments that are too large, or that the real one lacks, and can choose the wrong order."], "structure": {"cell": {"a": 4.134, "c": 9.813}, "sites": [["Ca", "2a", 0, 0, 0], ["Co", "4d", 0, 0.5, 0.25], ["Ga", "4e", 0, 0, 0.3623]], "relaxed_in": "r²SCAN", "starting_structure": "a calculated one from the Alexandria database"}, "values": {"plasma_frequency_eV": 1.75, "rms_fermi_velocity_1e5_m_per_s": 2.82, "resistivity_times_mean_free_path_1e-16_ohm_m2": 47.0, "lowest_plasma_frequency_eV": 0.76, "highest_plasma_frequency_eV": 2.08, "resistivity_times_mean_free_path_along_best_axis_1e-16_ohm_m2": 33.7, "resistivity_times_mean_free_path_along_worst_axis_1e-16_ohm_m2": 223}, "ground_state": {"method": "r²SCAN", "program": "dft", "energy_above_hull_meV_per_atom": 166, "magnetic_order": "antiferromagnetic"}, "notes_on_the_results": {"notes": ["The plasma frequency is 2.08 eV in the ab plane and 0.76 along c, with a root mean square of 1.75. On their own k-mesh, these sums have 0.25 states per eV and atom at the Fermi level.", "The resistivity times λ is 33.7 × 10⁻¹⁶ Ω m² in the ab plane and 223 along c, with a harmonic mean of 47.0."]}, "run_times": {"this_property": ["r²SCAN single point with band energies (5 atoms, 1,152 k-points, bands at 89 k-points, spin-polarised): 34 s on 4 vCPUs (Intel Xeon).", "r²SCAN single point with band energies, 4 runs (5 atoms, 1,152 k-points, spin-polarised): from 11 s to 13 s (both of those: bands at 320 k-points) on 16 vCPUs (AMD EPYC), summing to 49 s.", "BoltzTraP2, band interpolation and Boltzmann transport, 3 runs (5 atoms, 10 bands): from 6 s (89 irreducible k-points) to 10 s (556 irreducible k-points) on 4 vCPUs (Intel Xeon), summing to 25 s.", "Together these used 17 vCPU-minutes."]}}